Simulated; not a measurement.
{"formula": "KLaIn2Br6", "space_group": "R3", "property": "orbital make-up of the electronic states", "method": {"name": "r²SCAN+rVV10, with Löwdin's projections of the states", "program": "our DFT code", "known_error": "In our tests on 61 crystals, our DFT code and VASP agreed within 0.05 eV on a centre and 1 point on a share nine times in ten, but another choice of orbitals often changes a share by 10 to 60% of itself, and typically moves a centre by 0.1 eV, or by 0.3 for an early metal's d and 0.7 for a metal's p."}, "notes": ["Our DFT code projects the states on free atoms' orbitals, made orthogonal by Löwdin's method, and our own script averages over energy, so counts and shares are approximate.", "A shell's centre is the mean energy of the middle 80% of its filled states, over all its element's atoms, and its marks are the means around their 10% and 90% points. Its count includes its share of the bonds, so a formally empty shell has one too.", "Energies are from the valence-band top, and states are counted down to −12 eV, or −17 for K 3p, La 5d, In 5s, In 5p and Br 4p. A shell may have gaps between its marks, so its centre is a mean and needn't be a level. Weight in a distant band can pull a mark far out, and the centre too.", "The shares of the highest filled and the lowest empty state are means over any states that are degenerate with them. Those within 0.3 eV can differ, since a flatter band nearby can outweigh that state.", "The rest of the states lies in shells that aren't named, such as most elements' outer s, or in no orbital, as between the atoms. Most metals' empty p shells aren't projected on, so their neighbours' counts and shares take in part of that weight.", "The d shell of La is wide enough to take in part of the neighbours' states, so its weight in the filled states can be too high.", "The f shell of La is empty in the free atom, so its count is mixed in from other states, and its weight in the filled states depends much on the projection.", "r²SCAN puts the empty f levels of La too low, so their share of the lowest empty states can be too high.", "These states are calculated without spin–orbit coupling, which would split Br 4p and In 5p.", "The remaining notes are on the crystal's structure and ground state.", "The gap of a halide in r²SCAN+rVV10 is typically 25 to 35% too narrow, by our tests."], "caution": "The crystal's structure or ground state is in some doubt; see the notes after the results.", "values": {"filled_shells": {"K 3p": {"electrons_per_atom": 6.0, "centre_eV": -12.78, "lower_mark_eV": -13.0, "upper_mark_eV": -12.7}, "La 5d": {"electrons_per_atom": 1.6, "centre_eV": null, "lower_mark_eV": null, "upper_mark_eV": -1.5}, "La 4f": {"electrons_per_atom": 0.2, "centre_eV": -1.71, "lower_mark_eV": -2.6, "upper_mark_eV": -0.4}, "In 5s": {"electrons_per_atom": 1.9, "centre_eV": -2.12, "lower_mark_eV": -4.2, "upper_mark_eV": -0.1}, "In 5p": {"electrons_per_atom": 0.8, "centre_eV": null, "lower_mark_eV": null, "upper_mark_eV": -1.4}, "Br 4p": {"electrons_per_atom": 5.4, "centre_eV": -2.12, "lower_mark_eV": -3.2, "upper_mark_eV": -1.2}}, "shares_within_0.3_eV_of_the_valence_band_top_percent": {"In 5s": 47, "Br 4p": 46, "La 5d": 3, "In 5p": 3, "La 4f": 1, "the rest": 1}, "shares_within_0.3_eV_of_the_conduction_band_bottom_percent": {"La 4f": 94, "In 5p": 2, "Br 4p": 1, "La 5d": 1, "the rest": 1}, "shares_of_the_highest_filled_state_percent": {"In 5s": 46, "Br 4p": 44, "In 5p": 4, "La 5d": 3, "La 4f": 1, "the rest": 1}, "shares_of_the_lowest_empty_state_percent": {"La 4f": 83, "In 5p": 11, "La 5d": 2, "Br 4p": 1, "the rest": 3}}, "structure": {"cell": {"a": 8.29, "c": 18.925}, "sites": [["K", "3a", 0, 0, 0], ["La", "3a", 0, 0, 0.4824], ["In", "3a", 0, 0, 0.2589], ["In", "3a", 0, 0, 0.7739], ["Br", "9b", -0.0063, 0.3938, 0.2216], ["Br", "9b", 0.0655, 0.6695, 0.0463]], "relaxed_in": "r²SCAN+rVV10", "starting_structure": "a calculated one from the Alexandria database"}, "ground_state": {"method": "r²SCAN+rVV10", "program": "our DFT code", "energy_above_hull_meV_per_atom": 81, "magnetic_order": "none"}, "notes_on_the_results": {"notes": ["Part of La 5d lies far down, among the s bands, which pull its lower mark down to −13.5 eV, and can pull its centre too, which comes out at −3.66 eV, so neither is given as a value.", "Part of In 5p lies far down, among the s bands, which pull its lower mark down to −14.3 eV, and can pull its centre too, which comes out at −4.00 eV, so neither is given as a value.", "The highest energy at which K 3p holds most of the states is −12.69 eV, and the next band begins 8.30 eV above that.", "The remaining notes are on the crystal's structure and ground state.", "The crystal's relaxation moved far from the starting structure."]}, "run_times": {"this_property": ["Our DFT code, r²SCAN+rVV10 single point with density of states (10 atoms, 4×4×4 k-mesh, 9×9×9 k-mesh for the density of states): 66 s on 16 vCPUs (Intel Xeon)."]}}